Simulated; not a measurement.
{"formula": "Hf4Ti2Ga3C3", "space_group": "C2/c", "property": "relaxed structure and formation energy", "method": {"name": "r²SCAN", "program": "dft", "known_error": "On alloys and other crystals with few anions or none in our tests, it missed measured formation enthalpies by 0.05 eV per atom and volumes by 1.5% on average. Its competing phases and elements may have used any of our builds. Put on one zero, their energies agreed within 0.13 meV per atom in nine of ten, but about one magnetic run in fifty ended in another state."}, "notes": ["A learned potential took the relaxation's first steps, and DFT finished it. No distortion of lower symmetry was looked for, except any that an order of spins or orbitals brings, so the crystal may be unstable against one.", "The values with spin–orbit coupling rest on a further run, with no atom moved. All the others leave it out.", "The hull is built from a list of measured and predicted phases of these elements, in the same method. Most of those were relaxed by a learned potential and then loosely by DFT, which in a few left the potential's cell as it was.", "In our tests the cohesive energies of 22 transition metals missed by 0.4 eV per atom on average, and a compound carries its elements' errors in proportion.", "The states at the Fermi level are averaged over about 0.1 eV.", "A label such as Hf1 counts that element's sites, in the structure's order.", "Our list of phases has no other structure of this formula, so none was compared."], "structure": {"cell": {"a": 9.646, "b": 5.569, "c": 14.018, "beta": 103.23}, "sites": [["Hf", "8f", 0.1142, 0.0823, 0.0927], ["Hf", "8f", 0.2187, 0.0838, 0.4073], ["Ti", "8f", 0.0569, 0.4162, 0.9192], ["Ga", "4e", 0, 0.8773, 0.25], ["Ga", "8f", 0.1471, 0.4361, 0.2499], ["C", "4c", 0.25, 0.25, 0], ["C", "8f", 0.082, 0.254, 0.5]], "relaxed_in": "r²SCAN", "before_relaxation": {"source": "a calculated one from the Open Quantum Materials Database", "space_group": "C2/c", "cell": {"a": 9.662, "b": 5.58, "c": 14.123, "beta": 103.14}, "sites": [["Hf", "8f", 0.1138, 0.0826, 0.0917], ["Hf", "8f", 0.2192, 0.0835, 0.4083], ["Ti", "8f", 0.0568, 0.4166, 0.9195], ["Ga", "4e", 0, 0.8795, 0.25], ["Ga", "8f", 0.1488, 0.4335, 0.2498], ["C", "4c", 0.25, 0.25, 0], ["C", "8f", 0.0822, 0.2534, 0.5]]}}, "values": {"formation_energy_eV_per_atom": -0.843, "energy_above_hull_meV_per_atom": 20, "cohesive_energy_eV_per_atom": 6.36, "band_gap_eV": 0.0, "states_at_fermi_level_per_eV_per_atom": 0.31, "unenhanced_sommerfeld_coefficient_mJ_per_K2_per_mol_of_atoms": 0.73, "density_g_per_cm3": 9.56, "volume_Å3_per_atom": 15.27, "magnetic_order": "none", "formation_energy_with_spin_orbit_eV_per_atom": -0.844, "band_gap_with_spin_orbit_eV": 0.0, "states_at_fermi_level_with_spin_orbit_per_eV_per_atom": 0.31, "dimensions_of_bonding": 3, "is_polar": false, "nearest_neighbours_Å": {"Ti–C": 2.14, "Hf–C": 2.25, "Ti–Ga": 2.83}, "neighbours": {"Hf1 and Hf2": "3 C at 2.25 to 2.26 Å, 3 Ga at 2.91 to 2.92 Å, 4 Ti at 3.01 to 3.23 Å and 5 Hf at 3.13 to 3.22 Å", "Ti": "3 C (2 at 2.14 and 1 at 2.15 Å), 3 Ga at 2.83 Å, 1 Ti at 2.89 Å and 8 Hf at 3.01 to 3.23 Å", "Ga1 and Ga2": "2 Ti at 2.83 Å, 2 Ga at 2.84 Å and 4 Hf at 2.91 to 2.92 Å", "C1": "2 Ti at 2.15 Å and 4 Hf at 2.25 Å [CTi₂Hf₄ octahedron, angles 86 to 94°]", "C2": "2 Ti at 2.14 Å and 4 Hf (2 at 2.25 and 2 at 2.26 Å) [CTi₂Hf₄ octahedron, angles 85 to 95°]"}, "lowest_mixture_of_other_formulas": [{"formula": "Hf2Ti4Ga3C3", "space_group": "C2/c", "share_of_atoms": 0.5, "formation_energy_eV_per_atom": -0.858, "structure_is_from": "OQMD"}, {"formula": "Hf3GaC2", "space_group": "P6_3/mmc", "share_of_atoms": 0.375, "formation_energy_eV_per_atom": -0.954, "structure_is_from": "Alexandria"}, {"formula": "HfGa", "space_group": "I4_1/amd", "share_of_atoms": 0.125, "formation_energy_eV_per_atom": -0.604, "structure_is_by_analogy": true}], "energy_above_that_mixture_meV_per_atom": 20}, "notes_on_the_results": {"notes": ["Through its 3 C, each Hf shares edges with 2 Hf and 1 Ti, and corners with 5 Hf (Hf–C–Hf 91 to 180°) and 4 Ti. Through its 3 C, Ti shares edges with 2 Hf and 1 Ti, and corners with 8 Hf and 1 Ti (Ti–C–Ti 180°). That count leaves out Ga.", "The formation energy is relative to hcp Hf, ω-Ti (lower in r²SCAN than its usual form), α-Ga and graphite.", "The HfGa in the mixture lies 29 meV per atom below a measured form, which is in space group Pbcm (COD 1522450).", "No lower state came from starting with parallel or opposed spins."]}, "run_times": {"relaxation_and_ground_state": ["The learned potential PET-MAD, first guess at the structure, which DFT may not use (24 atoms): 12 s on 4 vCPUs (AMD EPYC).", "r²SCAN single point, 12 runs: from 20 s (24 atoms, 96 k-points, light settings) to 1.8 min (48 atoms, 60 k-points, spin-polarised, light settings) on 16 vCPUs (Intel Xeon), summing to 11 min.", "r²SCAN relaxation, 2 runs (24 atoms): 58 s (120 k-points, 6 steps) and 89 s (243 k-points, 4 steps) on 16 vCPUs (Intel Xeon).", "r²SCAN single point with band energies (24 atoms, 144 k-points, bands at 164 k-points): 68 s on 16 vCPUs (Intel Xeon).", "r²SCAN single point with density of states (24 atoms, 54 k-points, 432-point k-mesh for the density of states): 29 s on 16 vCPUs (Intel Xeon).", "r²SCAN+SOC single point with density of states (24 atoms, 54 k-points, 432-point k-mesh for the density of states): 3.6 min on 16 vCPUs (Intel Xeon).", "Together these used 5.0 vCPU-hours."]}}